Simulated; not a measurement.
{"formula": "TaRh3", "space_group": "Pm-3m", "property": "relaxed structure and ground state", "method": {"name": "SCAN", "program": "VASP 6.6.1", "in_general": "The crystal is relaxed with density functional theory in VASP, a plane-wave PAW code, using SCAN, a meta-GGA functional, with spin. DFT starts from a learned potential's guess (PET-MAD or PET-OMat) where that lies near the starting structure, and from the starting structure too where the guess goes far. A few collinear magnetic orders are tried wherever a moment survives, and the relaxation keeps the starting symmetry unless such an order lowers it. All this is at 0 K, for perfectly ordered crystals, without zero-point energy, spin–orbit coupling, a Hubbard U or long-range dispersion forces. VASP gives the energies, forces and stresses, and our own optimiser moves the atoms and the cell, with the stress corrected for the finite cutoff."}, "structure": {"cell": {"a": 3.845}, "sites": [["Ta", "1a", 0, 0, 0], ["Rh", "3c", 0, 0.5, 0.5]], "relaxed_in": "SCAN", "starting_structure": "a measured one from the Crystallography Open Database", "before_relaxation": {"space_group": "Pm-3m", "cell": {"a": 3.86}, "sites": [["Ta", "1a", 0, 0, 0], ["Rh", "3c", 0, 0.5, 0.5]]}}, "values": {"volume_Å3_per_atom": 14.21, "density_g_per_cm3": 14.31, "formation_energy_eV_per_atom": -0.677, "band_gap_eV": 0.0, "magnetic_order": "none"}, "measured": ["Measured at an unlisted temperature: a = 3.860 Å (Transactions of the American Institute of Mining, Metallurgical and Petroleum Engineers 215, 976, 1959; COD 1537859). The relaxed volume is 1.2% smaller."], "notes_on_the_results": {"notes": ["Relaxed TaRh₃: space group Pm-3m, 4 atoms in the primitive cell, 14.21 Å³ per atom, 14.31 g/cm³", "Neighbours: Ta has 12 Rh at 2.72 Å [cuboctahedron]. Rh has 4 Ta at 2.72 Å and 8 Rh at 2.72 Å [cuboctahedron]. The shortest Ta–Ta distance is 3.84 Å.", "Formation energy: −0.677 eV per atom, from bcc Ta (space group Im-3m) and fcc Rh (space group Fm-3m).", "Magnetism: no moments. No lower state came from starting with parallel spins.", "Band gap (SCAN): none, so it is a metal. The density of states at the Fermi level, averaged over about 0.1 eV, is 0.42 per eV per atom."]}, "run_times": {"this_calculation": ["VASP, SCAN single point, 3 runs (4 atoms, light settings): from 29 s (500 k-points) to 56 s (500 k-points, spin-polarised) on 4 vCPUs (Intel Xeon), summing to 2.0 min.", "The learned potential PET-OMat, finite-difference Hessian to precondition DFT's relaxation, 2 runs (4 atoms): 6 to 7 s each on 4 vCPUs.", "VASP, SCAN relaxation (4 atoms, 500 k-points, 3 steps): 88 s on 4 vCPUs (Intel Xeon).", "VASP, SCAN relaxation (4 atoms, 2,048 k-points, 3 steps): 2.4 min on 16 vCPUs (Intel Xeon).", "VASP, SCAN single point with band energies (4 atoms, 686 k-points, bands at 85 k-points): 73 s on 4 vCPUs (Intel Xeon).", "Together these used 58 vCPU-minutes."]}}